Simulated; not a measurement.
{"formula": "C16H15NO3S2", "space_group": "P-1", "property": "electric field gradients and quadrupole couplings", "method": {"name": "r²SCAN+rVV10", "program": "dft", "known_error": "In our tests on 74 crystals, 83 quadrupole couplings of various elements lay typically 10% from the measured ones, and within 25% four times in five, though small ones can be far off."}, "notes": ["The gradients are for atoms at rest. Vzz is the tensor's principal value of largest size. A coupling is the size of eQVzz/h, for the isotope's tabulated quadrupole moment Q (Stone, IAEA, INDC(NDS)-0833, 2021). A site's number counts its element's sites in the structure's order.", "Our tests had no ²H, and no ¹⁴N in a molecule. Where water or a CH₃, NH₃ or NH₄ group turns, a measured coupling is an average, and can be far smaller.", "The remaining notes are on the crystal's structure and ground state.", "In a crystal of molecules, the gap in r²SCAN+rVV10 was typically 35 to 45% narrower than by G₀W₀ in our tests."], "caution": "Some of these results are doubtful; see the notes after them.", "structure": {"cell": {"a": 8.601, "b": 9.143, "c": 11.012, "alpha": 105.73, "beta": 92.1, "gamma": 111.53}, "sites": [["C", "2i", 0.0003, 0.1429, 0.1367], ["C", "2i", 0.077, 0.3285, 0.5622], ["C", "2i", 0.0824, 0.3418, 0.6922], ["C", "2i", 0.0838, 0.7071, 0.5193], ["C", "2i", 0.154, 0.9687, 0.852], ["C", "2i", 0.1641, 0.1563, 0.1818], ["C", "2i", 0.2247, 0.3454, 0.5083], ["C", "2i", 0.2303, 0.3688, 0.766], ["C", "2i", 0.2428, 0.8203, 0.9587], ["C", "2i", 0.292, 0.9473, 0.9064], ["C", "2i", 0.3254, 0.2574, 0.1756], ["C", "2i", 0.3409, 0.0897, 0.2846], ["C", "2i", 0.3729, 0.37, 0.5802], ["C", "2i", 0.3746, 0.3807, 0.7087], ["C", "2i", 0.3797, -0.0052, 0.3613], ["C", "2i", 0.439, 0.2148, 0.2423], ["H", "2i", 0.0302, 0.6673, 0.2639], ["H", "2i", 0.0587, 0.6507, 0.5959], ["H", "2i", 0.1484, 0.8405, 0.5656], ["H", "2i", 0.165, 0.0624, 0.8064], ["H", "2i", 0.1698, 0.665, 0.4632], ["H", "2i", 0.2237, 0.3407, 0.4088], ["H", "2i", 0.2329, 0.3802, 0.8669], ["H", "2i", 0.3196, 0.7756, 0.0062], ["H", "2i", 0.323, 0.8621, 0.3128], ["H", "2i", 0.3328, 0.0176, 0.4528], ["H", "2i", 0.4288, 0.361, 0.0362], ["H", "2i", 0.4227, 0.0219, 0.9059], ["H", "2i", 0.4247, 0.7314, 0.7442], ["H", "2i", 0.4867, 0.3813, 0.5378], ["H", "2i", 0.4837, 0.967, 0.6197], ["O", "2i", 0.1734, 0.0529, 0.2481], ["O", "2i", 0.313, 0.5892, 0.2827], ["O", "2i", 0.4665, 0.6643, 0.1068], ["N", "2i", 0.3635, 0.3777, 0.1113], ["S", "2i", 0.0274, 0.7259, 0.9417], ["S", "2i", 0.433, 0.5728, 0.1983]], "relaxed_in": "r²SCAN+rVV10", "starting_structure": "a measured one from the Crystallography Open Database"}, "values": {"sites": {"C1": {"Vzz_1e21_V_per_m2": -1.71, "asymmetry": 0.61}, "C2": {"Vzz_1e21_V_per_m2": 3.55, "asymmetry": 0.19}, "C3": {"Vzz_1e21_V_per_m2": 2.87, "asymmetry": 0.02}, "C4": {"Vzz_1e21_V_per_m2": 0.81, "asymmetry": 0.68}, "C5": {"Vzz_1e21_V_per_m2": 1.82, "asymmetry": 0.29}, "C6": {"Vzz_1e21_V_per_m2": 3.02, "asymmetry": 0.82}, "C7": {"Vzz_1e21_V_per_m2": 2.87, "asymmetry": 0.02}, "C8": {"Vzz_1e21_V_per_m2": 2.96, "asymmetry": 0.2}, "C9": {"Vzz_1e21_V_per_m2": -2.24, "asymmetry": 0.22}, "C10": {"Vzz_1e21_V_per_m2": 2.19, "asymmetry": 0.1}, "C11": {"Vzz_1e21_V_per_m2": 2.09, "asymmetry": 0.5}, "C12": {"Vzz_1e21_V_per_m2": -3.27, "asymmetry": 0.92}, "C13": {"Vzz_1e21_V_per_m2": 3.18, "asymmetry": 0.22}, "C14": {"Vzz_1e21_V_per_m2": -2.1, "asymmetry": 0.3}, "C15": {"Vzz_1e21_V_per_m2": 0.87, "asymmetry": 0.42}, "C16": {"Vzz_1e21_V_per_m2": 1.44, "asymmetry": 0.48}, "H1": {"Vzz_1e21_V_per_m2": 2.85, "asymmetry": 0.07, "isotope": "2H", "quadrupole_coupling_size_MHz": 0.197, "highest_NQR_line_MHz": 0.151}, "H2": {"Vzz_1e21_V_per_m2": 2.78, "asymmetry": 0.04, "isotope": "2H", "quadrupole_coupling_size_MHz": 0.192, "highest_NQR_line_MHz": 0.146}, "H3": {"Vzz_1e21_V_per_m2": 2.79, "asymmetry": 0.03, "isotope": "2H", "quadrupole_coupling_size_MHz": 0.193, "highest_NQR_line_MHz": 0.146}, "H4": {"Vzz_1e21_V_per_m2": 2.93, "asymmetry": 0.06, "isotope": "2H", "quadrupole_coupling_size_MHz": 0.203, "highest_NQR_line_MHz": 0.155}, "H5": {"Vzz_1e21_V_per_m2": 2.75, "asymmetry": 0.03, "isotope": "2H", "quadrupole_coupling_size_MHz": 0.19, "highest_NQR_line_MHz": 0.144}, "H6": {"Vzz_1e21_V_per_m2": 2.82, "asymmetry": 0.06, "isotope": "2H", "quadrupole_coupling_size_MHz": 0.195, "highest_NQR_line_MHz": 0.149}, "H7": {"Vzz_1e21_V_per_m2": 2.82, "asymmetry": 0.07, "isotope": "2H", "quadrupole_coupling_size_MHz": 0.195, "highest_NQR_line_MHz": 0.149}, "H8": {"Vzz_1e21_V_per_m2": 2.89, "asymmetry": 0.09, "isotope": "2H", "quadrupole_coupling_size_MHz": 0.2, "highest_NQR_line_MHz": 0.154}, "H9": {"Vzz_1e21_V_per_m2": 2.74, "asymmetry": 0.02, "isotope": "2H", "quadrupole_coupling_size_MHz": 0.19, "highest_NQR_line_MHz": 0.143}, "H10": {"Vzz_1e21_V_per_m2": 2.78, "asymmetry": 0.03, "isotope": "2H", "quadrupole_coupling_size_MHz": 0.192, "highest_NQR_line_MHz": 0.146}, "H11": {"Vzz_1e21_V_per_m2": 3.04, "asymmetry": 0.2, "isotope": "2H", "quadrupole_coupling_size_MHz": 0.21, "highest_NQR_line_MHz": 0.168}, "H12": {"Vzz_1e21_V_per_m2": 2.95, "asymmetry": 0.05, "isotope": "2H", "quadrupole_coupling_size_MHz": 0.204, "highest_NQR_line_MHz": 0.156}, "H13": {"Vzz_1e21_V_per_m2": 2.97, "asymmetry": 0.07, "isotope": "2H", "quadrupole_coupling_size_MHz": 0.206, "highest_NQR_line_MHz": 0.158}, "H14": {"Vzz_1e21_V_per_m2": 2.85, "asymmetry": 0.05, "isotope": "2H", "quadrupole_coupling_size_MHz": 0.197, "highest_NQR_line_MHz": 0.15}, "H15": {"Vzz_1e21_V_per_m2": 2.84, "asymmetry": 0.04, "isotope": "2H", "quadrupole_coupling_size_MHz": 0.196, "highest_NQR_line_MHz": 0.149}, "O1": {"Vzz_1e21_V_per_m2": 14.0, "asymmetry": 0.2, "isotope": "17O", "quadrupole_coupling_size_MHz": 8.69, "highest_NQR_line_MHz": 2.59}, "O2": {"Vzz_1e21_V_per_m2": 11.6, "asymmetry": 0.23, "isotope": "17O", "quadrupole_coupling_size_MHz": 7.19, "highest_NQR_line_MHz": 2.13}, "O3": {"Vzz_1e21_V_per_m2": 12.2, "asymmetry": 0.22, "isotope": "17O", "quadrupole_coupling_size_MHz": 7.58, "highest_NQR_line_MHz": 2.25}, "N": {"Vzz_1e21_V_per_m2": -10.2, "asymmetry": 0.33, "Vzz_axis": "at 72° to the line to its nearest atom, an H", "isotope": "14N", "quadrupole_coupling_size_MHz": 5.06, "highest_NQR_line_MHz": 4.21}, "S1": {"Vzz_1e21_V_per_m2": 16.8, "asymmetry": 0.54, "isotope": "33S", "quadrupole_coupling_size_MHz": 28.2, "highest_NQR_line_MHz": 14.8}, "S2": {"Vzz_1e21_V_per_m2": 3.45, "asymmetry": 0.43, "isotope": "33S", "quadrupole_coupling_size_MHz": 5.79, "highest_NQR_line_MHz": 2.98}}}, "ground_state": {"method": "r²SCAN+rVV10", "program": "dft", "energy_above_hull_meV_per_atom": 228, "magnetic_order": "none"}, "notes_on_the_results": {"notes": ["By Löwdin's projections, N's p orbital along the axis of Vzz holds 1.75 electrons, and the two across it 1.24 each on average. These counts move charge from anions to cations, so they compare only between sites with like neighbours, and to about 0.03 electron. In our tests such counts followed large changes of a gradient, but not always those of about 10%.", "Where the asymmetry is near 1, Vzz's sign and axis say little.", "The remaining notes are on the crystal's structure and ground state.", "Its volume ends 7% smaller than in the measured structure from which it began. The calculation leaves out thermal and zero-point expansion."]}, "run_times": {"this_property": ["r²SCAN+rVV10 single point with electric field gradients (74 atoms, 60 k-points): 40 s on 16 vCPUs (Intel Xeon).", "r²SCAN+rVV10 single point (74 atoms, 60 k-points): 56 s on 16 vCPUs (Intel Xeon).", "Together these used 26 vCPU-minutes."]}}